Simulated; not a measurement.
{"material": "amorphous SiO₂/largely crystalline HfO₂ with an oxide layer of Ho, at 10.9×10¹⁴ cations/cm²", "family": "thinner and thicker dipole layers between amorphous silica and largely crystalline hafnia", "design": {"dopant": "Ho", "codopant": null, "share": 50, "cations": 12}, "added_cations_1e14_per_cm2": {"Ho": 10.88}, "method": "Learned potentials made this structure. NEP89 quenched the two films, and PET-MAD relaxed them, and then, with every mass set to 25 u, melted the middle of the stack at 5000 K, held it at 3200 K for 4.5 ps, cooled it to 1400 K in 9 ps and then to 100 K, and relaxed it. r²SCAN in our DFT code at 500 eV (PAW, Γ point, dipole correction) then relaxed it for up to 12 steps, towards 0.12 eV/Å. Atoms tagged 0 stayed where the potentials put them, and those tagged 2 moved as one body. The undoped stacks' and crystalline oxides' values were calculated beforehand in our DFT code, with the same PAW files. A threshold shift is the vacuum step of a blank, which is the same stack with a layer of HfO₂, less this stack's. The learned potential is poor for open 4f shells, so it melted Y in place of Ho, and only the DFT relaxation tells the two apart. There Ho is trivalent, with its 4f electrons held in the core, so their levels are left out of the gap. The blank's layer has as many cations as this one. What HSE06 adds to the blank is taken from a blank with eight. No cell was tested for whether bonds still join the silica to the hafnia.", "check_against_measurements": "At this dose the method failed its check. With La, Al and Y, mean shifts from the blank were 0.37 V off, where predicting no shift gives 0.29, though the three came out in the measured order. From the stack with no layer, which wasn't the check's zero, they were 0.20 V off. The measured values were interpolated or scaled from other doses, and the other elements and quantities are unchecked at this one. No measured shift was compared for Ho.", "limits": "There is no silicon channel, gate metal or fixed charge, and the layer was put at the interface by hand. The potentials have no explicit long-range electrostatics. PET-MAD's energies favour large dipoles more than r²SCAN's do, so it probably exaggerates differences between layers. The slab's free faces can set its gap. The melt's height is fixed by an assumed volume for each oxide, which the added thickness mostly repeats.", "note": "This is one small glass. Its step scatters from glass to glass by 0.6 to 1.2 V, depending on the layer, so only the mean of many is a prediction. A state's shares are as our DFT code divides it among the atoms, and another division would give other shares.", "caution": "Some of these results are doubtful; see the notes after them.", "zero_of_the_shifts": "The blank only adds HfO₂ to HfO₂, which should shift nothing, yet its vacuum step lies 0.41 ± 0.05 V from that of the stack with no layer, for an unknown cause. So the zero of these shifts is unsure by about that much, and those from the blank were mostly more negative than the measured ones.", "threshold_shift_of_all_cells_V": {"mean": -0.715, "standard_error": 0.075, "cells": 128, "mean_from_the_stack_with_no_layer": -0.305}, "r2SCAN": {"vacuum_step_hafnia_less_silica_eV": -1.221, "slab_gap_eV": 4.24, "highest_filled_state_shares": {"O": 0.94, "Si": 0.0, "Hf": 0.04, "Ho": 0.02}, "lowest_empty_state_shares": {"O": 0.4, "Si": 0.0, "Hf": 0.6, "Ho": 0.0}, "threshold_shift_V": -0.583, "largest_force_left_eV_per_angstrom": 1.133, "dopants": {"Ho": {"effective_coordination_number": 5.46, "oxygen_bond_angstrom": 2.254, "share_of_its_oxygens_on_Si": 0.55, "share_of_its_oxygens_on_Hf": 0.47}}, "Si_O_Si_bridges": 37, "oxygens_on_one_Si": 22, "O_O_bonds": 0}, "structure_from_the_learned_potentials": {"cell_angstrom": [10.5, 10.5, 30.0], "elements": "O O Si O O O O O O Si Si O Si Si Si O O O Si O O O Si O O O Si Si O O Si O O O Si O Si O O Si O O O O O Si O Si O Si Si O O Si Si Si O O O O O Si O O O O Si Si O O O O Hf Hf O Hf O O Hf O Hf O O Hf Hf O Hf O Hf O O O O O O Hf O O O O O Hf O Hf O O Hf Hf O O Hf O O O O O O O O O Hf O O O O Hf O O Hf Hf Hf O O Hf O Hf Hf O O O O O Hf O O O O O O O O Ho O O Ho O O Ho Ho O O Ho O O Ho O Ho Ho Ho Ho O Ho O Ho", "tags": "100001000111110101000100000111101001000111011101100111001001000100101010111212121111222121222211111122111121212122212122121122121111222222221122111111111111111111111111111111", "positions_angstrom": [[5.196, 4.316, 10.05], [2.27, 1.735, 8.311], [4.449, 5.534, 6.114], [8.019, 7.15, 5.121], [8.524, 3.012, 6.346], [0.224, 7.097, 10.493], [5.318, 6.712, 5.373], [0.569, 9.319, 8.561], [6.514, 10.289, 7.611], [2.873, 0.766, 9.508], [6.196, 2.61, 14.394], [5.756, 8.823, 9.621], [2.328, 10.008, 15.014], [8.846, 1.377, 14.696], [6.81, 8.898, 8.429], [9.665, 9.191, 11.964], [5.598, 1.404, 5.748], [8.323, 9.086, 9.086], [6.651, 0.181, 6.013], [6.735, 7.722, 7.319], [9.37, 0.597, 7.765], [9.592, 2.155, 13.443], [8.494, 4.187, 7.458], [1.124, 5.967, 8.237], [9.398, 8.479, 6.812], [2.342, 7.92, 7.09], [1.857, 1.486, 6.724], [9.129, 3.093, 10.093], [5.464, 6.683, 11.659], [6.73, 3.54, 20.463], [3.926, 7.175, 11.441], [7.057, 4.287, 8.159], [5.089, 1.41, 14.27], [2.818, 5.676, 6.02], [5.484, 4.293, 8.503], [10.099, 1.91, 10.72], [4.62, 2.615, 6.246], [8.17, 0.663, 5.576], [8.886, 5.684, 7.042], [6.899, 6.864, 12.482], [6.766, 2.94, 12.936], [8.073, 7.164, 11.363], [1.88, 10.378, 6.492], [7.367, 5.734, 13.535], [7.664, 2.292, 10.277], [1.478, 6.269, 9.834], [4.791, 5.529, 7.709], [2.381, 4.713, 12.159], [6.199, 0.052, 11.674], [1.972, 9.331, 7.725], [1.638, 6.504, 6.77], [10.005, 6.9, 13.104], [3.308, 3.372, 12.195], [9.651, 7.581, 11.647], [9.27, 1.555, 6.442], [6.573, 7.714, 5.699], [2.939, 7.069, 10.12], [0.367, 1.914, 6.165], [4.869, 4.063, 5.514], [3.331, 8.873, 14.358], [4.868, 2.918, 7.848], [9.285, 6.987, 6.16], [3.149, 9.836, 8.717], [9.189, 4.327, 11.137], [9.59, 3.572, 8.486], [6.321, 9.27, 5.227], [5.12, 9.877, 10.669], [9.541, 9.507, 8.068], [2.11, 0.802, 10.826], [3.066, 2.214, 5.926], [1.742, 4.89, 10.641], [0.346, 6.641, 5.768], [2.762, 1.708, 18.795], [8.323, 10.397, 20.448], [1.48, 2.189, 20.127], [3.061, 0.78, 23.342], [1.43, 8.012, 20.032], [8.31, 9.872, 22.863], [4.907, 9.938, 20.807], [6.559, 7.467, 24.876], [6.368, 7.267, 19.547], [1.722, 2.549, 17.276], [1.852, 5.157, 18.897], [6.049, 2.157, 19.136], [10.06, 6.028, 23.353], [3.056, 4.654, 24.826], [8.314, 3.363, 24.449], [4.987, 6.246, 16.048], [4.812, 8.615, 24.447], [6.169, 8.143, 17.813], [1.312, 7.144, 23.06], [4.809, 1.898, 23.056], [4.811, 7.146, 23.058], [3.058, 9.904, 24.81], [10.016, 5.687, 21.261], [8.38, 4.908, 20.478], [2.861, 4.637, 16.033], [4.905, 5.597, 18.959], [2.034, 10.373, 18.764], [8.194, 6.433, 19.095], [10.059, 7.466, 24.876], [3.061, 6.027, 23.353], [5.64, 9.386, 15.768], [1.151, 9.996, 20.47], [0.951, 6.554, 16.802], [10.037, 0.586, 21.248], [6.56, 6.03, 23.35], [5.058, 4.515, 17.047], [10.064, 2.213, 24.869], [9.676, 9.348, 19.401], [8.311, 8.618, 24.448], [4.236, 2.826, 20.077], [8.316, 4.622, 22.87], [1.315, 1.898, 23.051], [1.306, 9.869, 22.862], [6.882, 8.896, 20.533], [6.563, 9.91, 24.819], [3.28, 7.846, 17.542], [4.816, 9.87, 22.864], [10.065, 4.656, 24.827], [2.867, 6.888, 19.395], [3.06, 2.21, 24.876], [6.406, 0.821, 21.127], [1.124, 4.27, 13.104], [4.806, 4.62, 22.87], [4.81, 3.363, 24.451], [4.864, 0.329, 18.883], [6.561, 4.656, 24.821], [4.549, 9.386, 17.418], [1.12, 4.526, 17.075], [4.908, 4.542, 20.797], [6.491, 5.95, 21.192], [8.309, 7.147, 23.059], [10.062, 0.778, 23.343], [6.56, 2.216, 24.872], [1.311, 8.613, 24.447], [6.56, 0.781, 23.344], [3.063, 7.464, 24.879], [10.06, 9.908, 24.818], [8.312, 1.898, 23.056], [3.212, 0.13, 16.284], [3.078, 0.194, 21.186], [1.313, 3.362, 24.449], [1.311, 4.618, 22.868], [3.088, 6.21, 12.546], [4.434, 8.14, 20.005], [4.49, 0.8, 10.058], [9.586, 3.83, 19.32], [4.156, 8.874, 11.607], [5.305, 3.682, 15.206], [7.832, 1.182, 18.935], [9.666, 8.77, 14.384], [1.045, 9.097, 15.35], [9.906, 4.122, 16.216], [5.532, 2.635, 11.203], [7.557, 2.284, 15.28], [9.64, 1.063, 16.032], [5.268, 9.807, 13.71], [9.288, 4.604, 13.219], [3.162, 5.687, 21.134], [6.745, 3.58, 17.764], [8.504, 0.638, 11.697], [2.063, 0.869, 14.13], [8.258, 0.055, 13.932], [6.728, 7.471, 15.69], [6.702, 8.15, 13.503], [8.867, 2.654, 17.424], [2.789, 6.922, 15.602], [1.23, 2.031, 12.325], [3.292, 2.343, 15.526], [8.801, 7.913, 16.175], [9.887, 7.646, 18.03], [4.361, 2.598, 17.54], [1.058, 4.176, 20.676]]}, "structure_after_r2SCAN": {"cell_angstrom": [10.5, 10.5, 30.0], "elements": "O O Si O O O O O O Si Si O Si Si Si O O O Si O O O Si O O O Si Si O O Si O O O Si O Si O O Si O O O O O Si O Si O Si Si O O Si Si Si O O O O O Si O O O O Si Si O O O O Hf Hf O Hf O O Hf O Hf O O Hf Hf O Hf O Hf O O O O O O Hf O O O O O Hf O Hf O O Hf Hf O O Hf O O O O O O O O O Hf O O O O Hf O O Hf Hf Hf O O Hf O Hf Hf O O O O O Hf O O O O O O O O Ho O O Ho O O Ho Ho O O Ho O O Ho O Ho Ho Ho Ho O Ho O Ho", "tags": "100001000111110101000100000111101001000111011101100111001001000100101010111212121111222121222211111122111121212122212122121122121111222222221122111111111111111111111111111111", "positions_angstrom": [[5.205, 4.255, 10.049], [2.27, 1.735, 8.311], [4.449, 5.534, 6.114], [8.019, 7.15, 5.121], [8.524, 3.012, 6.346], [-0.064, 7.094, 10.217], [5.318, 6.712, 5.373], [0.569, 9.319, 8.561], [6.514, 10.289, 7.611], [2.919, 0.806, 9.475], [6.218, 3.017, 13.927], [5.696, 8.754, 9.543], [2.073, 10.654, 14.598], [8.77, 1.335, 14.556], [6.81, 8.898, 8.429], [9.597, 9.051, 11.833], [5.598, 1.404, 5.748], [8.315, 9.105, 9.087], [6.651, 0.181, 6.013], [6.735, 7.722, 7.319], [9.37, 0.597, 7.765], [9.491, 1.993, 13.199], [8.494, 4.187, 7.458], [1.124, 5.967, 8.237], [9.398, 8.479, 6.812], [2.342, 7.92, 7.09], [1.857, 1.486, 6.724], [9.223, 2.905, 10.01], [5.221, 6.703, 11.53], [6.014, 3.974, 19.861], [3.768, 7.364, 11.291], [7.057, 4.287, 8.159], [5.143, 1.948, 13.257], [2.818, 5.676, 6.02], [5.484, 4.293, 8.503], [10.078, 1.546, 10.422], [4.62, 2.615, 6.246], [8.17, 0.663, 5.576], [8.886, 5.684, 7.042], [6.632, 7.068, 12.351], [7.004, 3.604, 12.645], [7.8, 7.188, 11.176], [1.88, 10.378, 6.492], [7.225, 6.179, 13.551], [7.717, 2.269, 10.196], [1.308, 6.335, 9.819], [4.791, 5.529, 7.709], [2.08, 5.083, 12.386], [6.31, 0.077, 11.407], [1.972, 9.331, 7.725], [1.638, 6.504, 6.77], [9.827, 6.698, 12.765], [3.023, 3.806, 12.485], [9.41, 7.49, 11.428], [9.27, 1.555, 6.442], [6.573, 7.714, 5.699], [2.742, 7.178, 10.035], [0.367, 1.914, 6.165], [4.869, 4.063, 5.514], [3.205, 9.492, 14.176], [4.868, 2.918, 7.848], [9.285, 6.987, 6.16], [3.149, 9.836, 8.717], [9.646, 3.951, 11.177], [9.59, 3.572, 8.486], [6.321, 9.27, 5.227], [5.142, 9.913, 10.49], [9.541, 9.507, 8.068], [2.22, 1.038, 10.848], [3.066, 2.214, 5.926], [1.518, 5.069, 10.832], [0.346, 6.641, 5.768], [2.193, 2.266, 17.895], [7.661, 10.842, 19.84], [0.924, 3.042, 19.09], [2.347, 1.296, 22.6], [0.853, 8.489, 19.247], [7.597, 10.388, 22.121], [4.201, 10.439, 20.099], [5.846, 7.983, 24.134], [5.712, 7.754, 19.006], [1.417, 3.235, 16.284], [0.849, 6.007, 17.854], [5.491, 2.61, 18.447], [9.346, 6.544, 22.611], [2.343, 5.17, 24.085], [7.6, 3.879, 23.708], [4.995, 6.81, 15.461], [4.098, 9.131, 23.705], [5.698, 8.669, 17.282], [0.598, 7.66, 22.319], [4.095, 2.414, 22.314], [4.097, 7.662, 22.316], [2.345, 10.42, 24.068], [9.303, 6.351, 20.472], [7.643, 5.299, 19.904], [2.878, 5.254, 15.565], [4.296, 6.069, 18.276], [1.226, 11.014, 18.077], [7.426, 6.782, 18.522], [9.345, 7.982, 24.134], [2.347, 6.543, 22.611], [5.629, 10.169, 15.361], [0.457, 10.462, 19.745], [0.792, 7.062, 15.353], [9.394, 1.169, 20.49], [5.846, 6.546, 22.608], [4.831, 5.057, 16.414], [9.351, 2.729, 24.128], [9.007, 9.591, 19.043], [7.597, 9.134, 23.706], [3.613, 3.216, 19.367], [7.602, 5.138, 22.128], [0.601, 2.414, 22.309], [0.592, 10.385, 22.121], [6.17, 9.366, 19.992], [5.849, 10.426, 24.077], [2.908, 8.384, 16.869], [4.102, 10.386, 22.122], [9.352, 5.172, 24.085], [2.305, 7.393, 18.562], [2.347, 2.726, 24.134], [5.726, 1.298, 20.44], [0.911, 4.658, 13.474], [4.092, 5.136, 22.129], [4.096, 3.879, 23.709], [4.285, 0.771, 18.201], [5.847, 5.172, 24.079], [4.208, 9.936, 16.705], [0.752, 5.124, 15.903], [4.187, 4.943, 20.066], [5.757, 6.376, 20.542], [7.595, 7.663, 22.317], [9.349, 1.294, 22.601], [5.847, 2.732, 24.13], [0.597, 9.129, 23.706], [5.847, 1.297, 22.602], [2.349, 7.98, 24.137], [9.346, 10.424, 24.076], [7.598, 2.414, 22.314], [2.912, 0.872, 15.842], [2.361, 0.704, 20.464], [0.6, 3.878, 23.707], [0.597, 5.134, 22.126], [2.835, 6.619, 12.501], [3.756, 8.586, 19.406], [4.55, 0.839, 9.91], [8.929, 4.233, 18.887], [4.064, 9.028, 11.432], [5.248, 4.013, 14.714], [7.255, 1.585, 18.291], [9.929, 8.426, 14.288], [0.789, 9.83, 14.922], [9.379, 4.593, 15.527], [5.773, 2.577, 11.099], [7.37, 2.317, 14.858], [9.443, 1.49, 15.983], [5.097, 10.268, 13.368], [8.901, 4.686, 13.204], [2.406, 6.102, 20.263], [6.426, 4.067, 17.246], [8.586, 0.421, 11.677], [1.952, 1.416, 13.606], [8.347, -0.136, 13.945], [6.684, 8.146, 15.368], [6.257, 8.45, 13.139], [8.46, 3.11, 17.008], [2.852, 7.388, 14.956], [0.958, 2.416, 11.934], [3.125, 3.015, 14.772], [8.748, 7.96, 16.022], [9.379, 7.694, 18.121], [4.054, 3.119, 16.924], [0.396, 4.876, 19.845]]}, "notes_on_the_results": {"known_limit": "Where our DFT code holds a lanthanide's 4f shell in the core, it uses pslibrary's PAW files with an added f projector. That projector was set by agreement with VASP, so a repeat in VASP isn't wholly independent. "}, "run_times": ["melt and quench of 2 cells with the learned potential PET-MAD, 64 runs (174 atoms): 2,765 to 5,926 s each on 4 vCPUs (AMD EPYC, Intel Xeon).", "r²SCAN relaxation in our DFT code, 128 runs (174 atoms): 174 to 1,104 s each on 16 vCPUs (AMD EPYC, Intel Xeon).", "HSE06 single point in our DFT code, 4 runs (174 atoms): 585 to 1,023 s each on 16 vCPUs (AMD EPYC, Intel Xeon)."]}